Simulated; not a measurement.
{"formula": "CaIn2S4", "space_group": "Cccm", "property": "band gap", "method": {"name": "HSE06, without phonons or spin–orbit coupling, but for the values that name the coupling", "program": "dft", "known_error": "In our tests on 150 semiconductors to which it gave 1 to 4 eV, HSE06 missed the measured gap by 0.3 eV on average, and was up to about 1 eV too narrow in ionic ones."}, "notes": ["HSE06's band edges were sought on its k-mesh, at points where the ground state's bands lie at or near their edges, and where its own levels pointed to a narrower gap. So a place that symmetry doesn't fix is usually taken from those bands, and is only rough.", "Coordinates of k are in the reciprocal axes of the conventional cell."], "structure": {"cell": {"a": 6.544, "b": 10.208, "c": 10.259}, "sites": [["Ca", "4a", 0, 0, 0.25], ["In", "8l", 0.0036, 0.2813, 0], ["S", "8k", 0.25, 0.25, 0.1818], ["S", "8l", 0.2117, 0.9292, 0]], "relaxed_in": "r²SCAN", "starting_structure": "a calculated one from the Open Quantum Materials Database"}, "values": {"band_gap_eV": 3.11, "gap_type": "indirect", "valence_top_at": "near k = (0, 0, 0.39)", "conduction_bottom_at": "Γ", "least_direct_gap_eV": 3.22, "least_direct_gap_at": "Γ", "band_gap_with_spin_orbit_eV": 3.11}, "measured": ["Measured on CaIn2S4 (Fd-3m): band gap 1.98 eV.", "Measured on CaIn2S4 (Fd-3m): optical gap 2.03 eV (powder, direct, hydrothermal microspheres, UV-Vis DRS Tauc plot)."], "ground_state": {"method": "r²SCAN", "program": "dft", "energy_above_hull_meV_per_atom": 41, "band_gap_eV": 2.61, "magnetic_order": "none"}, "notes_on_the_results": {"notes": ["At their nearest, the two edges' k-points lie 0.24 Å⁻¹ apart.", "Spin–orbit coupling doesn't change the gap in r²SCAN on this structure, and so is taken not to change HSE06's."]}, "run_times": {"this_property": ["HSE06 single point with band energies (14 atoms, 32 k-points, bands at 4 k-points): 23 s on 16 vCPUs (AMD EPYC).", "r²SCAN+SOC single point with band energies (14 atoms, 32 k-points, with a search for the band edges over many further k-points): 14 s on 16 vCPUs (AMD EPYC).", "Together these used 9.9 vCPU-minutes.", "Of these, the runs added for a study of the band edges with spin–orbit coupling (methods run: r²SCAN+SOC) used 3.7 vCPU-minutes.", "A calculation may also rest on runs that weren't added for it."]}}